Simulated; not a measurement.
{"formula": "ZrTi", "space_group": "Amm2", "property": "surface energy and work function", "of": {"face": "(0 1 1)", "terminations": ["Ti, with Ti at 0.31 Å and Zr at 0.94 Å beneath it as cut", "2 Zr, with Zr at 0.80 Å beneath it as cut"]}, "method": {"name": "r²SCAN on a slab", "program": "dft", "known_error": "In our r²SCAN tests, work functions were 0.2 eV too low on average and up to 0.7 (37 faces of 16 crystals), and five elements' mean surface energies within 21% of measurement; compounds' are untested."}, "notes": ["The surface stress is rough: in our test on one face of a metal, it went from 0.8 to 1.9 N/m with the mesh and the thickness.", "The cut breaks 29.7 Zr–Ti (2.93 to 3.44 Å), 9.9 Zr–Zr (3.14 to 3.31 Å) and 4.9 Ti–Ti (3.18 Å) bonds per nm², for the two new faces together.", "The slab's two sides differ, so its energy and stress are their means, and any pair of numbers is in the order of the terminations.", "The slab is bare and stoichiometric. A learned potential (PET-OMat) chose its cut and starting positions, from which r²SCAN relaxed it, with its middle held. A reconstruction may have been missed, and no other thickness was tried."], "structure": {"cell": {"a": 4.81, "b": 15.959, "c": 5.312}, "sites": [["Zr", "2a", 0, 0, 0], ["Zr", "4d", 0, 0.1936, 0.0351], ["Zr", "4e", 0.5, 0.1883, 0.6546], ["Ti", "2b", 0.5, 0, 0.6532], ["Ti", "4d", 0, 0.0911, 0.5006], ["Ti", "4e", 0.5, 0.0937, 0.1825]], "relaxed_in": "r²SCAN", "starting_structure": "a calculated one from the Open Quantum Materials Database", "slab": {"atoms": 30, "thickness_A": 15.1, "surface_cell": {"a": 4.81, "b": 8.41, "gamma": 90.0}}}, "values": {"mean_surface_energy_J_per_m2": 1.9, "work_function_eV": [3.51, 3.3], "mean_tensile_surface_stress_averaged_over_directions_N_per_m": 2.0, "outer_atoms_move_out_from_slab_middle_A": [{"Ti": -0.21}, {"Zr": -0.21}]}, "ground_state": {"method": "r²SCAN", "program": "dft", "energy_above_hull_meV_per_atom": 45, "magnetic_order": "none"}, "notes_on_the_results": {"notes": ["Another cut of this face gives 1.92 J/m², as the mean of its two sides."]}, "run_times": {"this_property": ["The learned potential PET-OMat, first guess at the structure, which DFT may not use (10 atoms): 8 s on 4 vCPUs (Intel Xeon).", "The learned potential PET-OMat, screening and relaxations of candidate slabs, 3 runs (at most 112 atoms): from 21 s (1 face) to 2.5 min (13 faces) on 16 vCPUs (Intel Xeon), summing to 3.7 min.", "r²SCAN relaxation in a fixed cell, 4 runs (cell with vacuum): from 78 s (20 atoms, 56 k-points, 6 steps) to 4.8 min (30 atoms, 49 k-points, 8 steps) on 16 vCPUs (Intel Xeon), summing to 12 min.", "r²SCAN single point, 7 runs: from 28 s (20 atoms, 132 k-points, cell with vacuum) to 3.2 min (30 atoms, 84 k-points, cell with vacuum) on 16 vCPUs, summing to 10 min.", "Together these used 7.1 vCPU-hours.", "These runs were for 4 cuts of its faces together."]}}